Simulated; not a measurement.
{"material": "amorphous Ca₀.₇Ga₀.₃O₀.₉₉N₀.₁₁ on Ge", "family": "amorphous insulators on silicon, germanium and other cubic channels", "design": {"channel": "Ge", "host": "Ca", "guest": "Ga", "share": 0.3, "nitrogen": 0.1}, "what": "one periodic stack of amorphous Ca₀.₇Ga₀.₃O₀.₉₉N₀.₁₁ and Ge(001), with two interfaces", "formula": "Ca49Ga21Ge88N9O83", "method": "A stack is periodic, with two abrupt interfaces on Ge(001), and has no native oxide, interlayer, hydrogen or fixed charge. The insulator has just enough extra anions to take the electrons of the faces' cut bonds. The insulator was melted and quenched between the faces by the learned potential PET-MAD, with every mass set to 25 u, under restraints that keep the channel whole, its back bonds free of anions, the anions apart and the film unpolarised. Then r²SCAN relaxed it for up to about eight steps at one k-point, with the channel's inner planes held, and lined up the two sides by the potentials at their atoms. The insulator's edges are medians over 6 cells of the glass alone, which PET-MAD quenched and r²SCAN relaxed. They are from PBE0 with 1/ε∞ of exact exchange, in one snapshot of PET-MAD's zero-point and 300 K vibrations. The channel's edges are HSE06's at r²SCAN's lattice, with the valence edge raised as spin–orbit coupling raises r²SCAN's. The code is our DFT code, but for the channel's lattice and spin–orbit shift and the glass's ε∞, which are VASP's.", "check_against_measurements": {"summary": "This method failed its check, against internal photoemission from one group on 12 channels and photoemission from seven groups on silicon. Between channels, a change in the insulator's conduction edge over the channel's valence edge was 0.68 eV off (root mean square), where 0.5 was allowed and predicting no change gives 0.70. A change of insulator was 0.69 eV off for electrons, against 0.64, and 0.87 for holes, against 0.92. Without silica, both were about twice as far off as predicting no change. Against internal photoemission, the conduction edges of insulators other than silica lay 0.5 eV too low on silicon, on average, and 0.5 eV too high on germanium. Barriers for holes were 0.7 eV too high on average, and Al₂O₃'s and HfO₂'s on silicon 0.9 to 2.3 eV too high. Nine of the alloy channels weren't compared, SiGe among them. The channel's gap, which the barrier for electrons subtracts, is unchecked, as are the density, the permittivity and the bonds.", "properties": {}}, "caveats": ["The potential feels no long-range field, and it sets where the ions near the interface end up, and so the interface's dipole. Melting eight pairs again in r²SCAN moved their mean barriers by up to 0.7 eV, and the standard errors leave that out.", "A stack has a gap if r²SCAN gives it over 0.3 eV at its one k-point. The others are averaged in, and the mean is unsound if they are the majority.", "By our own rule, a cell is partly crystallised if its cations' strongest Bragg peak is over half a perfect crystal's. Glassy ones have 0.15 to 0.4 of it, and some lie between.", "The hybrid's gaps of these glasses can miss those of real films by about 2 eV either way. Silica's is 9.9 eV against a measured 8.9 (Afanas'ev and Stesmans, 2000)."], "this_stack": {"electron_barrier_ev": 1.849, "hole_barrier_ev": 1.871, "r2scan_gap_at_one_k_point_ev": 0.748}, "mean_of_all_stacks": {"electron_barrier_ev": 1.642, "hole_barrier_ev": 2.074, "percent_with_a_gap": 80.0}, "partly_crystallised": false, "strongest_bragg_peak_of_the_cations": 0.162, "mean_atom_of_the_channel_faces": {"bonds_to_insulator_anions": 2.0, "bonds_to_insulator_cations": 0.0, "bonds_along_the_face": 0.0, "share_with_under_four_bonds": 0.0}, "largest_force_left_ev_angstrom": 0.498, "quench_ps": 13.8, "structure_from_learned_potential": {"lattice_angstrom": [[11.361, 0.0, 0.0], [0.0, 11.361, 0.0], [0.0, 0.0, 36.38]], "sites_fractional": [["Ge", 0.0274, 0.0217, 0.3903], ["Ge", 0.2225, 0.2589, 0.3957], ["Ge", 0.9821, 0.4989, 0.3885], ["Ge", 0.2868, 0.764, 0.3943], ["Ge", 0.4893, 0.9794, 0.3905], ["Ge", 0.7882, 0.2592, 0.3879], ["Ge", 0.542, 0.4938, 0.3982], ["Ge", 0.7135, 0.7164, 0.391], ["Ge", 0.1228, 0.3838, 0.3503], ["Ge", 0.3714, 0.1325, 0.3577], ["Ge", 0.141, 0.8743, 0.3542], ["Ge", 0.389, 0.6098, 0.357], ["Ge", 0.6354, 0.3683, 0.3522], ["Ge", 0.8868, 0.1181, 0.3484], ["Ge", 0.6214, 0.8669, 0.3505], ["Ge", 0.8665, 0.6312, 0.3505], ["Ge", 0.0034, 0.2529, 0.3112], ["Ge", 0.2544, 0.0059, 0.3141], ["Ge", 0.0038, 0.7547, 0.3144], ["Ge", 0.2545, 0.5052, 0.3139], ["Ge", 0.4991, 0.2486, 0.3151], ["Ge", 0.7486, 0.9968, 0.3129], ["Ge", 0.4959, 0.7425, 0.3131], ["Ge", 0.7507, 0.4993, 0.3119], ["Ge", 0.125, 0.125, 0.2732], ["Ge", 0.375, 0.375, 0.2732], ["Ge", 0.125, 0.625, 0.2732], ["Ge", 0.375, 0.875, 0.2732], ["Ge", 0.625, 0.125, 0.2732], ["Ge", 0.875, 0.375, 0.2732], ["Ge", 0.625, 0.625, 0.2732], ["Ge", 0.875, 0.875, 0.2732], ["Ge", 0.0, 0.0, 0.2342], ["Ge", 0.25, 0.25, 0.2342], ["Ge", 0.0, 0.5, 0.2342], ["Ge", 0.25, 0.75, 0.2342], ["Ge", 0.5, 0.0, 0.2342], ["Ge", 0.75, 0.25, 0.2342], ["Ge", 0.5, 0.5, 0.2342], ["Ge", 0.75, 0.75, 0.2342], ["Ge", 0.125, 0.375, 0.1952], ["Ge", 0.375, 0.125, 0.1952], ["Ge", 0.125, 0.875, 0.1952], ["Ge", 0.375, 0.625, 0.1952], ["Ge", 0.625, 0.375, 0.1952], ["Ge", 0.875, 0.125, 0.1952], ["Ge", 0.625, 0.875, 0.1952], ["Ge", 0.875, 0.625, 0.1952], ["Ge", 0.0, 0.25, 0.1561], ["Ge", 0.25, 0.0, 0.1561], ["Ge", 0.0, 0.75, 0.1561], ["Ge", 0.25, 0.5, 0.1561], ["Ge", 0.5, 0.25, 0.1561], ["Ge", 0.75, 0.0, 0.1561], ["Ge", 0.5, 0.75, 0.1561], ["Ge", 0.75, 0.5, 0.1561], ["Ge", 0.125, 0.125, 0.1171], ["Ge", 0.375, 0.375, 0.1171], ["Ge", 0.125, 0.625, 0.1171], ["Ge", 0.375, 0.875, 0.1171], ["Ge", 0.625, 0.125, 0.1171], ["Ge", 0.875, 0.375, 0.1171], ["Ge", 0.625, 0.625, 0.1171], ["Ge", 0.875, 0.875, 0.1171], ["Ge", 0.9992, 0.0045, 0.0767], ["Ge", 0.2563, 0.2399, 0.0775], ["Ge", 0.0047, 0.4971, 0.0775], ["Ge", 0.2488, 0.7498, 0.0761], ["Ge", 0.5028, 0.9989, 0.0786], ["Ge", 0.7495, 0.2496, 0.0767], ["Ge", 0.5024, 0.5019, 0.0769], ["Ge", 0.7558, 0.7425, 0.0767], ["Ge", 0.1267, 0.3627, 0.0406], ["Ge", 0.3915, 0.1238, 0.037], ["Ge", 0.1319, 0.8881, 0.0376], ["Ge", 0.3758, 0.6229, 0.0366], ["Ge", 0.6351, 0.3842, 0.0378], ["Ge", 0.8716, 0.1254, 0.0357], ["Ge", 0.6244, 0.8715, 0.0411], ["Ge", 0.8905, 0.6239, 0.0361], ["Ge", 0.979, 0.2708, 0.9976], ["Ge", 0.2784, 0.9907, 0.9969], ["Ge", 0.9973, 0.7768, 0.9984], ["Ge", 0.2726, 0.4634, 0.003], ["Ge", 0.509, 0.264, 0.9985], ["Ge", 0.7587, 0.9753, 0.0], ["Ge", 0.4839, 0.7713, 0.0], ["Ge", 0.7767, 0.4892, 0.9962], ["O", 0.8587, 0.1388, 0.732], ["O", 0.3438, 0.8697, 0.866], ["O", 0.067, 0.5806, 0.6648], ["Ga", 0.7352, 0.1971, 0.7673], ["Ga", 0.5772, 0.5475, 0.6337], ["O", 0.1081, 0.1492, 0.4075], ["Ga", 0.8734, 0.2943, 0.7142], ["Ca", 0.0063, 0.8516, 0.6711], ["Ga", 0.7715, 0.7436, 0.4758], ["O", 0.3096, 0.4882, 0.8354], ["O", 0.2486, 0.3093, 0.6594], ["Ca", 0.3883, 0.7936, 0.919], ["O", 0.2722, 0.6455, 0.9017], ["Ga", 0.7712, 0.3044, 0.8522], ["N", 0.2474, 0.4441, 0.7583], ["O", 0.2372, 0.0522, 0.9547], ["O", 0.2546, 0.8322, 0.5551], ["Ga", 0.9989, 0.2726, 0.9072], ["Ca", 0.9397, 0.4715, 0.6381], ["O", 0.8552, 0.7494, 0.6457], ["O", 0.1127, 0.1633, 0.8869], ["Ca", 0.6571, 0.0689, 0.5373], ["O", 0.5249, 0.4067, 0.4388], ["O", 0.7298, 0.0109, 0.6418], ["O", 0.4772, 0.7243, 0.5084], ["Ga", 0.2132, 0.5498, 0.7984], ["N", 0.0616, 0.4705, 0.8083], ["Ca", 0.6971, 0.1175, 0.9117], ["O", 0.3818, 0.3555, 0.9854], ["O", 0.7062, 0.8857, 0.4952], ["Ca", 0.6969, 0.9773, 0.8137], ["N", 0.754, 0.3486, 0.7471], ["O", 0.1352, 0.6061, 0.516], ["O", 0.0117, 0.855, 0.733], ["Ga", 0.6226, 0.4457, 0.7473], ["O", 0.7825, 0.8143, 0.5744], ["Ga", 0.279, 0.1453, 0.7831], ["O", 0.5415, 0.7367, 0.9566], ["O", 0.5267, 0.4092, 0.7904], ["Ca", 0.846, 0.2683, 0.5394], ["Ca", 0.5559, 0.3277, 0.5677], ["Ca", 0.7406, 0.3815, 0.4662], ["Ca", 0.9373, 0.5636, 0.5149], ["N", 0.0492, 0.4165, 0.8928], ["O", 0.0089, 0.3732, 0.73], ["O", 0.8791, 0.3787, 0.98], ["Ga", 0.1501, 0.7047, 0.5548], ["Ca", 0.6422, 0.7338, 0.5427], ["O", 0.1979, 0.8126, 0.6527], ["Ca", 0.4477, 0.6254, 0.7082], ["Ca", 0.1476, 0.9272, 0.6008], ["Ca", 0.4668, 0.3256, 0.8439], ["O", 0.3113, 0.5724, 0.6674], ["O", 0.2245, 0.616, 0.5941], ["Ca", 0.4011, 0.9972, 0.5664], ["Ca", 0.4817, 0.8965, 0.4767], ["O", 0.8634, 0.0813, 0.5532], ["O", 0.9258, 0.7549, 0.4916], ["Ga", 0.3624, 0.5281, 0.882], ["O", 0.8129, 0.4576, 0.8383], ["Ga", 0.1041, 0.3569, 0.7716], ["O", 0.5765, 0.24, 0.9562], ["O", 0.2987, 0.9837, 0.7898], ["O", 0.7803, 0.9645, 0.8703], ["Ga", 0.3953, 0.3735, 0.7597], ["O", 0.7812, 0.1865, 0.8163], ["O", 0.2357, 0.7107, 0.7968], ["Ca", 0.8756, 0.1146, 0.6172], ["O", 0.6269, 0.2234, 0.6663], ["Ga", 0.9779, 0.4997, 0.8541], ["O", 0.5033, 0.8403, 0.5909], ["N", 0.9001, 0.5582, 0.5795], ["O", 0.5486, 0.1261, 0.5891], ["Ca", 0.444, 0.2956, 0.676], ["Ca", 0.2472, 0.279, 0.9393], ["O", 0.8591, 0.2175, 0.8882], ["Ca", 0.0178, 0.7671, 0.4392], ["O", 0.7946, 0.791, 0.4267], ["N", 0.6639, 0.6032, 0.7488], ["Ga", 0.6162, 0.7589, 0.7578], ["O", 0.7827, 0.2028, 0.4333], ["O", 0.5692, 0.017, 0.4296], ["O", 0.0684, 0.9234, 0.8666], ["O", 0.5625, 0.6875, 0.6609], ["O", 0.9189, 0.3741, 0.493], ["O", 0.5087, 0.0132, 0.6752], ["O", 0.1198, 0.1979, 0.7853], ["O", 0.9664, 0.969, 0.4313], ["Ca", 0.8769, 0.5136, 0.7764], ["O", 0.6054, 0.7906, 0.8083], ["Ca", 0.1989, 0.536, 0.4628], ["Ca", 0.196, 0.1135, 0.6636], ["Ca", 0.7482, 0.657, 0.6899], ["O", 0.0236, 0.5563, 0.4314], ["Ga", 0.726, 0.3301, 0.6442], ["Ca", 0.7629, 0.9991, 0.4423], ["O", 0.2154, 0.0214, 0.719], ["O", 0.218, 0.7143, 0.4341], ["O", 0.8578, 0.8515, 0.9885], ["O", 0.3877, 0.8749, 0.4125], ["O", 0.9975, 0.6538, 0.8703], ["N", 0.6246, 0.6157, 0.4169], ["Ca", 0.5786, 0.4203, 0.9221], ["Ca", 0.028, 0.0542, 0.7496], ["O", 0.459, 0.8062, 0.7423], ["O", 0.6675, 0.2561, 0.5108], ["O", 0.8777, 0.7017, 0.7935], ["O", 0.895, 0.9554, 0.7958], ["Ca", 0.394, 0.8765, 0.6458], ["O", 0.8871, 0.3782, 0.4047], ["Ca", 0.0927, 0.5878, 0.9258], ["O", 0.3775, 0.2138, 0.7481], ["O", 0.0243, 0.7884, 0.5756], ["Ca", 0.4355, 0.0215, 0.7338], ["O", 0.7027, 0.9782, 0.9555], ["O", 0.7244, 0.6021, 0.496], ["Ca", 0.0071, 0.2804, 0.4492], ["O", 0.7217, 0.5514, 0.9557], ["O", 0.3644, 0.3715, 0.8987], ["Ca", 0.3967, 0.6987, 0.5634], ["O", 0.0296, 0.2085, 0.9554], ["O", 0.4839, 0.4285, 0.7186], ["Ga", 0.1933, 0.6558, 0.6442], ["Ca", 0.6301, 0.5841, 0.8242], ["Ca", 0.1742, 0.7535, 0.857], ["O", 0.474, 0.0579, 0.5112], ["O", 0.3247, 0.1996, 0.8293], ["Ca", 0.0694, 0.9946, 0.9262], ["Ca", 0.482, 0.2474, 0.4847], ["Ca", 0.7286, 0.7608, 0.9446], ["O", 0.626, 0.0781, 0.7609], ["N", 0.7309, 0.4967, 0.6492], ["Ga", 0.7552, 0.4916, 0.59], ["Ga", 0.8919, 0.7136, 0.5966], ["O", 0.5239, 0.5531, 0.8758], ["O", 0.0509, 0.7724, 0.9533], ["Ca", 0.1871, 0.3303, 0.8514], ["O", 0.4826, 0.4161, 0.6254], ["N", 0.7531, 0.3225, 0.5923], ["Ca", 0.4054, 0.8227, 0.8094], ["O", 0.6311, 0.2896, 0.8765], ["O", 0.3021, 0.0263, 0.6188], ["O", 0.2081, 0.337, 0.4379], ["Ca", 0.5251, 0.5511, 0.4862], ["O", 0.6105, 0.5776, 0.5825], ["Ca", 0.937, 0.0766, 0.8468], ["Ca", 0.9027, 0.8989, 0.5352], ["Ca", 0.9046, 0.8113, 0.8466], ["Ga", 0.588, 0.0927, 0.6365], ["Ca", 0.2104, 0.8456, 0.7464], ["Ca", 0.6727, 0.8322, 0.6244], ["Ca", 0.2438, 0.0316, 0.8546], ["Ca", 0.7099, 0.0252, 0.7048], ["O", 0.3691, 0.8682, 0.9813], ["Ga", 0.8834, 0.8277, 0.7631], ["O", 0.1914, 0.4673, 0.9629], ["O", 0.7437, 0.8394, 0.733], ["O", 0.0297, 0.024, 0.6407], ["O", 0.4496, 0.4043, 0.5206], ["Ca", 0.176, 0.4482, 0.6974], ["O", 0.8806, 0.2883, 0.6637], ["Ca", 0.2958, 0.4385, 0.6162]]}, "structure_after_r2scan": {"lattice_angstrom": [[11.361, 0.0, 0.0], [0.0, 11.361, 0.0], [0.0, 0.0, 36.38]], "sites_fractional": [["Ge", 0.0133, 0.0215, 0.3922], ["Ge", 0.2088, 0.261, 0.3948], ["Ge", 0.9716, 0.4973, 0.3862], ["Ge", 0.2709, 0.7662, 0.3931], ["Ge", 0.4753, 0.9821, 0.3934], ["Ge", 0.7789, 0.2626, 0.3841], ["Ge", 0.5494, 0.5213, 0.3994], ["Ge", 0.7207, 0.7423, 0.3863], ["Ge", 0.1188, 0.388, 0.3491], ["Ge", 0.366, 0.1368, 0.359], ["Ge", 0.1308, 0.8787, 0.3542], ["Ge", 0.3868, 0.6184, 0.3578], ["Ge", 0.63, 0.383, 0.3528], ["Ge", 0.8816, 0.1194, 0.3476], ["Ge", 0.611, 0.8815, 0.3499], ["Ge", 0.8624, 0.6343, 0.3485], ["Ge", 0.0029, 0.2524, 0.3107], ["Ge", 0.252, 0.0073, 0.3144], ["Ge", 0.0029, 0.7543, 0.3132], ["Ge", 0.2567, 0.5061, 0.3134], ["Ge", 0.4987, 0.252, 0.3155], ["Ge", 0.7468, 0.998, 0.3117], ["Ge", 0.4947, 0.746, 0.3127], ["Ge", 0.7496, 0.4997, 0.3105], ["Ge", 0.125, 0.125, 0.2732], ["Ge", 0.375, 0.375, 0.2732], ["Ge", 0.125, 0.625, 0.2732], ["Ge", 0.375, 0.875, 0.2732], ["Ge", 0.625, 0.125, 0.2732], ["Ge", 0.875, 0.375, 0.2732], ["Ge", 0.625, 0.625, 0.2732], ["Ge", 0.875, 0.875, 0.2732], ["Ge", 0.0, 0.0, 0.2342], ["Ge", 0.25, 0.25, 0.2342], ["Ge", 0.0, 0.5, 0.2342], ["Ge", 0.25, 0.75, 0.2342], ["Ge", 0.5, 0.0, 0.2342], ["Ge", 0.75, 0.25, 0.2342], ["Ge", 0.5, 0.5, 0.2342], ["Ge", 0.75, 0.75, 0.2342], ["Ge", 0.125, 0.375, 0.1952], ["Ge", 0.375, 0.125, 0.1952], ["Ge", 0.125, 0.875, 0.1952], ["Ge", 0.375, 0.625, 0.1952], ["Ge", 0.625, 0.375, 0.1952], ["Ge", 0.875, 0.125, 0.1952], ["Ge", 0.625, 0.875, 0.1952], ["Ge", 0.875, 0.625, 0.1952], ["Ge", 0.0, 0.25, 0.1561], ["Ge", 0.25, 0.0, 0.1561], ["Ge", 0.0, 0.75, 0.1561], ["Ge", 0.25, 0.5, 0.1561], ["Ge", 0.5, 0.25, 0.1561], ["Ge", 0.75, 0.0, 0.1561], ["Ge", 0.5, 0.75, 0.1561], ["Ge", 0.75, 0.5, 0.1561], ["Ge", 0.125, 0.125, 0.1171], ["Ge", 0.375, 0.375, 0.1171], ["Ge", 0.125, 0.625, 0.1171], ["Ge", 0.375, 0.875, 0.1171], ["Ge", 0.625, 0.125, 0.1171], ["Ge", 0.875, 0.375, 0.1171], ["Ge", 0.625, 0.625, 0.1171], ["Ge", 0.875, 0.875, 0.1171], ["Ge", 0.9998, 0.0037, 0.0774], ["Ge", 0.2532, 0.2414, 0.0779], ["Ge", 0.0005, 0.4997, 0.0781], ["Ge", 0.2482, 0.75, 0.0764], ["Ge", 0.5002, 0.0001, 0.0789], ["Ge", 0.7459, 0.2523, 0.0778], ["Ge", 0.4986, 0.5049, 0.0771], ["Ge", 0.7526, 0.7448, 0.0773], ["Ge", 0.1206, 0.3638, 0.0418], ["Ge", 0.3837, 0.1216, 0.0369], ["Ge", 0.1288, 0.8844, 0.0375], ["Ge", 0.373, 0.6262, 0.0353], ["Ge", 0.629, 0.3853, 0.0384], ["Ge", 0.8686, 0.1264, 0.0383], ["Ge", 0.6196, 0.8705, 0.0412], ["Ge", 0.8817, 0.6243, 0.0363], ["Ge", 0.9701, 0.2717, 0.0001], ["Ge", 0.2728, 0.986, 0.9962], ["Ge", 0.988, 0.7758, 0.9996], ["Ge", 0.261, 0.4662, 0.0038], ["Ge", 0.4957, 0.2692, 0.0004], ["Ge", 0.7554, 0.9789, 0.0031], ["Ge", 0.4806, 0.7757, 0.9977], ["Ge", 0.7676, 0.4901, 0.9964], ["O", 0.8248, 0.1167, 0.7355], ["O", 0.3165, 0.8474, 0.8654], ["O", 0.0323, 0.5405, 0.66], ["Ga", 0.7023, 0.1739, 0.7711], ["Ga", 0.5501, 0.5044, 0.6347], ["O", 0.1015, 0.1471, 0.4058], ["Ga", 0.84, 0.2719, 0.7161], ["Ca", 0.9624, 0.8309, 0.6721], ["Ga", 0.7281, 0.6955, 0.4642], ["O", 0.2828, 0.4648, 0.8364], ["O", 0.2184, 0.2847, 0.6647], ["Ca", 0.394, 0.7453, 0.911], ["O", 0.2387, 0.6251, 0.9028], ["Ga", 0.743, 0.288, 0.8545], ["N", 0.2151, 0.4262, 0.7593], ["O", 0.2202, 0.0503, 0.9557], ["O", 0.2189, 0.8068, 0.5568], ["Ga", 0.97, 0.2537, 0.91], ["Ca", 0.9153, 0.431, 0.6304], ["O", 0.8198, 0.7199, 0.6446], ["O", 0.0711, 0.1378, 0.8874], ["Ca", 0.635, 0.9866, 0.5428], ["O", 0.514, 0.4274, 0.4357], ["O", 0.6927, 0.9679, 0.6458], ["O", 0.4488, 0.6728, 0.5147], ["Ga", 0.1832, 0.5291, 0.8003], ["N", 0.0327, 0.4492, 0.8108], ["Ca", 0.6563, 0.1269, 0.9184], ["O", 0.3701, 0.3597, 0.9862], ["O", 0.6649, 0.8261, 0.4923], ["Ca", 0.6631, 0.9494, 0.8181], ["N", 0.7204, 0.3237, 0.7497], ["O", 0.1053, 0.5829, 0.514], ["O", 0.9789, 0.8445, 0.7356], ["Ga", 0.5902, 0.4225, 0.7491], ["O", 0.7337, 0.7885, 0.5732], ["Ga", 0.2491, 0.1273, 0.7865], ["O", 0.5416, 0.7403, 0.9549], ["O", 0.4912, 0.3913, 0.7921], ["Ca", 0.8235, 0.2049, 0.5364], ["Ca", 0.5268, 0.2763, 0.5739], ["Ca", 0.6995, 0.3394, 0.4704], ["Ca", 0.9071, 0.5266, 0.5105], ["N", 0.022, 0.3964, 0.8948], ["O", 0.9716, 0.3571, 0.733], ["O", 0.8721, 0.3794, 0.9818], ["Ga", 0.1204, 0.6758, 0.5544], ["Ca", 0.6349, 0.666, 0.5374], ["O", 0.1406, 0.7867, 0.6479], ["Ca", 0.4158, 0.6006, 0.7079], ["Ca", 0.093, 0.9096, 0.598], ["Ca", 0.4336, 0.3022, 0.8457], ["O", 0.2718, 0.5575, 0.6689], ["O", 0.1941, 0.5826, 0.5931], ["Ca", 0.3605, 0.9674, 0.57], ["Ca", 0.4624, 0.837, 0.4784], ["O", 0.8549, 0.026, 0.5577], ["O", 0.88, 0.7108, 0.4859], ["Ga", 0.3249, 0.5046, 0.884], ["O", 0.7847, 0.4403, 0.8405], ["Ga", 0.0725, 0.34, 0.773], ["O", 0.5608, 0.2473, 0.9576], ["O", 0.2519, 0.9638, 0.7885], ["O", 0.7485, 0.9246, 0.8758], ["Ga", 0.3619, 0.3539, 0.7601], ["O", 0.7499, 0.1638, 0.8205], ["O", 0.2047, 0.6899, 0.7984], ["Ca", 0.8349, 0.0756, 0.6182], ["O", 0.6066, 0.1921, 0.6661], ["Ga", 0.9491, 0.4796, 0.8563], ["O", 0.4459, 0.826, 0.6042], ["N", 0.8532, 0.5364, 0.5745], ["O", 0.5243, 0.0833, 0.5906], ["Ca", 0.4161, 0.2494, 0.6801], ["Ca", 0.2238, 0.2714, 0.944], ["O", 0.8245, 0.2032, 0.8926], ["Ca", 0.9903, 0.7674, 0.4395], ["O", 0.7952, 0.8112, 0.4231], ["N", 0.6391, 0.578, 0.7504], ["Ga", 0.588, 0.7327, 0.7589], ["O", 0.7609, 0.2012, 0.4279], ["O", 0.5418, 0.0214, 0.4348], ["O", 0.0373, 0.8994, 0.8704], ["O", 0.5399, 0.6407, 0.6626], ["O", 0.8861, 0.3331, 0.4935], ["O", 0.4674, 0.0115, 0.6785], ["O", 0.0913, 0.1802, 0.7854], ["O", 0.9583, 0.9848, 0.4357], ["Ca", 0.8433, 0.4902, 0.7784], ["O", 0.5724, 0.7626, 0.81], ["Ca", 0.1739, 0.537, 0.4588], ["Ca", 0.1483, 0.0949, 0.6646], ["Ca", 0.7228, 0.6162, 0.6885], ["O", 0.0045, 0.5585, 0.4291], ["Ga", 0.7066, 0.2947, 0.6437], ["Ca", 0.7382, 0.0088, 0.4499], ["O", 0.225, 0.9617, 0.7069], ["O", 0.1997, 0.7186, 0.4329], ["O", 0.858, 0.8637, 0.9881], ["O", 0.3782, 0.8689, 0.4122], ["O", 0.9692, 0.6327, 0.8729], ["N", 0.6378, 0.6449, 0.4174], ["Ca", 0.5675, 0.4294, 0.9242], ["Ca", 0.9777, 0.0322, 0.7604], ["O", 0.4323, 0.7795, 0.7437], ["O", 0.6798, 0.1363, 0.5001], ["O", 0.8544, 0.6786, 0.7946], ["O", 0.8583, 0.9312, 0.8], ["Ca", 0.3241, 0.8828, 0.654], ["O", 0.8872, 0.37, 0.4013], ["Ca", 0.0598, 0.5706, 0.9286], ["O", 0.3444, 0.1914, 0.7505], ["O", 0.9857, 0.7545, 0.573], ["Ca", 0.4013, 0.9943, 0.7356], ["O", 0.6948, 0.9907, 0.9594], ["O", 0.692, 0.5479, 0.4902], ["Ca", 0.9839, 0.2615, 0.4473], ["O", 0.7129, 0.5483, 0.9555], ["O", 0.3289, 0.3486, 0.8988], ["Ca", 0.3702, 0.6832, 0.571], ["O", 0.0167, 0.2044, 0.9581], ["O", 0.454, 0.4011, 0.7192], ["Ga", 0.1531, 0.6311, 0.6418], ["Ca", 0.5897, 0.5623, 0.8262], ["Ca", 0.1448, 0.7325, 0.8595], ["O", 0.454, 0.9879, 0.516], ["O", 0.2945, 0.1719, 0.8329], ["Ca", 0.0517, 0.9727, 0.9304], ["Ca", 0.4867, 0.1483, 0.4843], ["Ca", 0.725, 0.7871, 0.9414], ["O", 0.5943, 0.0535, 0.7657], ["N", 0.7082, 0.4602, 0.6463], ["Ga", 0.7211, 0.4529, 0.5878], ["Ga", 0.8506, 0.6873, 0.5954], ["O", 0.4827, 0.5607, 0.882], ["O", 0.0354, 0.7625, 0.954], ["Ca", 0.1538, 0.3074, 0.8534], ["O", 0.4522, 0.3745, 0.6287], ["N", 0.7325, 0.2824, 0.5907], ["Ca", 0.3715, 0.8013, 0.8084], ["O", 0.6013, 0.2922, 0.8784], ["O", 0.2435, 0.0185, 0.6172], ["O", 0.1878, 0.3398, 0.4363], ["Ca", 0.4862, 0.4941, 0.4927], ["O", 0.5705, 0.5352, 0.5827], ["Ca", 0.8965, 0.0473, 0.8558], ["Ca", 0.8683, 0.8492, 0.5312], ["Ca", 0.8757, 0.7833, 0.8481], ["Ga", 0.5583, 0.0576, 0.6386], ["Ca", 0.1758, 0.8219, 0.746], ["Ca", 0.6253, 0.793, 0.6259], ["Ca", 0.2088, 0.0074, 0.8576], ["Ca", 0.6759, 0.0027, 0.7079], ["O", 0.3655, 0.8692, 0.9791], ["Ga", 0.8507, 0.8051, 0.7649], ["O", 0.1772, 0.4631, 0.9641], ["O", 0.7128, 0.819, 0.7358], ["O", 0.9873, 0.9991, 0.6438], ["O", 0.4879, 0.3186, 0.5162], ["Ca", 0.1377, 0.427, 0.6986], ["O", 0.8577, 0.2606, 0.6657], ["Ca", 0.2675, 0.4148, 0.6226]]}, "definitions": "The barrier for holes is the channel's valence edge less the insulator's, and that for electrons is the insulator's conduction edge less the channel's. By our own rule, the glass's valence edge passes over one filled level for every 20 anions, which in oxides usually puts it 0.2 to 0.7 eV under the highest, and with nitrogen can put it further. Its conduction edge passes over up to as many empty levels that are spread over fewer than ten atoms.", "run_times": ["r²SCAN and HSE06 on the channel's crystal in our DFT code (8 atoms): 44 s on 16 vCPUs (Intel Xeon).", "melt, quench and vibrations of the glass with PET-MAD, 6 runs (113 atoms): 1,853 to 2,839 s each on 4 vCPUs (AMD EPYC).", "r²SCAN relaxation of the glass in our DFT code, 6 runs (113 atoms): 197 to 545 s each on 16 vCPUs (AMD EPYC).", "levels of the glass in our DFT code, once with HSE06 and twice with dielectric-dependent PBE0, 6 runs (113 atoms): 411 to 790 s each on 16 vCPUs (AMD EPYC, Intel Xeon).", "melt and quench of the insulator on the channel with PET-MAD, 10 runs (250 atoms): 606 to 1,412 s each on 16 vCPUs (AMD EPYC, Intel Xeon).", "r²SCAN relaxation of the stack in our DFT code, 10 runs (250 atoms): 272 to 870 s each on 16 vCPUs (AMD EPYC)."]}